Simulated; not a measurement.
{"formula": "La4MgPt", "space_group": "F-43m", "property": "Bader charges", "method": {"name": "r²SCAN, with Bader's analysis of the density", "program": "our DFT code", "known_error": "In our tests on over 100 crystals, our DFT code's and VASP's mean charges of an element differed by 0.01 e in the median, and by about 0.3 e at most, in perchlorates, where our DFT code's match a calculation with all the electrons."}, "notes": ["Sites are numbered by element in the order of the structure's list, and are given only where an element's atoms differ by 0.05 e or more.", "A Bader charge is not an oxidation state: in a salt it's usually smaller, and in an alloy it also counts how the atoms share the space.", "Our own script averages the atoms' charges, and gives any maximum of the density on a bond between two like atoms of a non-metal or metalloid to those atoms.", "Electrons between the atoms, as in an electride, count as an atom's unless the density has a maximum there.", "The values leave out spin–orbit coupling."], "values": {"mean_charges_e": {"La": 0.73, "Mg": -0.69, "Pt": -2.17}, "charges_of_unlike_sites_e": {"La1": 1.06, "La2": 0.4, "La3": 0.84}, "mean_basin_volumes_Å3": {"La": 31.5, "Mg": 31.3, "Pt": 33.8}, "electrons_outside_the_atoms_per_formula_unit": 0.06}, "structure": {"cell": {"a": 14.536}, "sites": [["La", "16e", 0.0969, 0.0969, 0.0969], ["La", "24f", 0.3133, 0, 0], ["La", "24g", 0.5588, 0.25, 0.25], ["Mg", "16e", 0.328, 0.328, 0.328], ["Pt", "16e", 0.8925, 0.8925, 0.8925]], "relaxed_in": "r²SCAN", "starting_structure": "a calculated one from the Alexandria database"}, "ground_state": {"method": "r²SCAN", "program": "our DFT code", "energy_above_hull_meV_per_atom": 0, "magnetic_order": "none"}, "notes_on_the_results": {"notes": ["The density has maxima away from the nuclei, whose 0.06 electrons per formula unit belong to no atom."]}, "run_times": {"this_property": ["Our DFT code, r²SCAN single point with Bader charges (24 atoms, 5×5×5 k-mesh, spin-polarised): 2.3 min on 16 vCPUs (AMD EPYC)."]}}